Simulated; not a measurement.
{"formula": "CaTiTeO6", "space_group": "P312", "property": "point defect", "of": {"defect": "Ti on Te's site"}, "method": {"name": "HSE06 supercell at one k-point, with the atoms held where r²SCAN left them after a search in PBEsol, and corrected for its size", "program": "VASP 6.6.1, with our DFT code for the band gap and the permittivities, and pydefect 0.10.1 for the correction", "known_error": "This sort of defect wasn't checked systematically, but donors' levels deeper than 0.1 eV were 0.3 eV from measured ones on average, and anion vacancies' 0.5 eV; it binds localised holes less deeply than our study in r²SCAN, by up to 2 eV in the widest gaps."}, "notes": ["Charges from +2 to −2 were calculated, in a supercell of 72 atoms whose images lie 10.0 Å apart. There, at one mean-value k-point, away from Γ, VASP relaxed 14 defect structures with PBEsol, and then, with r²SCAN, the best at each charge that the defect held. A relaxation stops, often at its first step in the second functional, once it is predicted to gain under 4 meV more in the first or 8 meV in the second, and that gain is counted. One that runs out of steps may have up to 50 meV left. The size correction (after Kumagai and Oba) uses a static permittivity of 9.3 to 15.8 by axis.", "Where Ti has a partly filled d or f shell, its levels are less sure, since its structures and spins come from semilocal functionals, and a hybrid too can misplace such a shell.", "This Ti has no valence electron left to give once the defect's charge is −2, so at 0 the further holes are on the host's atoms. Only the nearest neighbours are listed, so longer bonds may be left out.", "In such a compound of Ti, HSE06's gap may be too wide as well as too narrow, and the levels' depths err with it.", "The remaining notes are on the crystal's structure and ground state.", "In a wide-gap oxide of Ti, V, Nb, Ta, Mo or W, the gap in r²SCAN is typically 0 to 15% below the measured edge of absorption, by our tests."], "caution": "Some of these results are doubtful; see the notes after them.", "values": {"host_band_gap_eV": 4.29, "stable_charges": null, "transition_levels": [{"charges": "+1/0", "above_valence_band_eV": null, "below_conduction_band_eV": null}, {"charges": "0/-2", "above_valence_band_eV": 1.75, "below_conduction_band_eV": 2.55}]}, "structure": {"cell": {"a": 5.16, "c": 5.007}, "sites": [["Ca", "1a", 0, 0, 0], ["Ti", "1d", "1/3", "2/3", 0.5], ["Te", "1f", "2/3", "1/3", 0.5], ["O", "6l", 0.3758, 0.0061, 0.7131]], "relaxed_in": "r²SCAN", "starting_structure": "a calculated one, made by putting other elements into a structure from the Materials Project or the Crystallography Open Database and relaxing it with the learned potential PET-OMat"}, "ground_state": {"method": "r²SCAN", "program": "our DFT code", "energy_above_hull_meV_per_atom": 0, "magnetic_order": "none"}, "notes_on_the_results": {"notes": ["VASP then ran HSE06 on four of the defect's structures and on the perfect cell, with the atoms held. Those are the states that were stable in r²SCAN or might become so, with any other spin that lay lowest in PBEsol but that neither of the two could hold, and the hybrid hasn't tested any other charge. The valence-band top is the perfect cell's highest level, moved by r²SCAN's step from its k-point to the true top, and the gap of 4.3 eV is HSE06's by our DFT code. These values leave out spin–orbit coupling, which hardly changes the ground state's gap.", "The study in r²SCAN has these doubts. At a charge of +1, but for the move of the valence-band top to HSE06's, holes are bound hardly more deeply than in the perfect crystal, if at all, and may lie on the host. So that charge isn't counted. By this method a hole also traps itself in the perfect crystal, by 0.71 eV, so no more than the rest of its depth binds it to the defect. Whether a charge more positive than 0 is stable isn't known, since that turns on an energy that this method can't give. The hybrid ran only on its structures, so a level beside a charge of +1 isn't settled here either.", "As the Fermi level rises through the gap, the defect's charge seems to go from +1 to 0, then −2. (+1/0) isn't settled, and came out 0.88 eV above the valence-band top and 3.41 eV below the conduction-band bottom. (0/−2) lies 1.75 eV above the valence-band top and 2.55 eV below the conduction-band bottom. It takes more than one electron at once (negative U), and there the charge −1 lies 0.27 eV higher.", "Counting from the valence-band top, the study from r²SCAN's energies, in the same gap, has (+1/0) at 0.99 eV; (0/−1) unsettled at 1.22 eV; (−1/−2) at 1.93 eV. That study's energy at a charge of −1 isn't plain r²SCAN's, whose self-interaction tends to spread a carrier. The trapped hole's energy is taken from its orbital, as calculated in the same structure without that carrier. Not all of that study's levels are settled.", "At a charge of −2, it has 6 O at 1.97 Å, where Te had 6 O at 1.93 Å. At a charge of 0, it has 6 O at 1.84 to 2.03 Å, where Te had 6 O at 1.93 Å, and lies 0.4 Å off the site, and two O have formed a bond of 1.52 Å. At a charge of +1, with one unpaired electron and 87% of the atoms' spin on two O, it has 6 O at 1.81 to 2.11 Å, where Te had 6 O at 1.93 Å, and lies 0.5 Å off the site, and two O have formed a bond of 1.41 Å.", "At a charge of +1, HSE06 leaves a force of 2.0 eV/Å, net of any in the perfect cell, on an atom, so that state might gain up to some tenths of an eV by relaxing. With self-interaction taken out, the study in r²SCAN traps a hole 1.93 eV from the valence-band top, at a charge of −1. Methods can differ by half an eV or more on such a carrier, even on one structure."]}, "run_times": {"this_property": ["Our DFT code, r²SCAN single point (9 atoms, 96 k-points): 6 s on 4 vCPUs (AMD EPYC).", "Our DFT code, HSE06 single point with band energies (9 atoms, 4×4×4 k-mesh, bands at 2 k-points): 20 s on 16 vCPUs (AMD EPYC).", "Our DFT code, r²SCAN single point with band energies (9 atoms, 6×6×6 k-mesh, bands at 4 k-points): 8 s on 4 vCPUs (AMD EPYC).", "Our DFT code, r²SCAN DFPT Γ-point phonons, permittivity and Born charges with their ground state (9 atoms, 96 k-points, further k-points of its own for the field's response): 18 s on 16 vCPUs (AMD EPYC).", "pydefect, finite-size charge corrections, 24 runs: 2 to 3 s each on 4 vCPUs, summing to 59 s.", "Its runs, timed or not, include those on the perfect crystal, and the semilocal search for the defect's structures."]}}